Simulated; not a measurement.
{"formula": "MgHf2Zn6", "space_group": "P6/mmm", "property": "Bader charges", "method": {"name": "r²SCAN, with Bader's analysis of the density", "program": "our DFT code", "known_error": "In our tests on over 100 crystals, our DFT code's and VASP's mean charges of an element differed by 0.01 e in the median, and by about 0.3 e at most, in perchlorates, where our DFT code's match a calculation with all the electrons."}, "notes": ["A Bader charge is not an oxidation state: in a salt it's usually smaller, and in an alloy it also counts how the atoms share the space.", "Our own script averages the atoms' charges, and gives any maximum of the density on a bond between two like atoms of a non-metal or metalloid to those atoms.", "Electrons between the atoms, as in an electride, count as an atom's unless the density has a maximum there.", "The values leave out spin–orbit coupling."], "caution": "The crystal's structure or ground state is in some doubt; see the notes after the results.", "values": {"mean_charges_e": {"Mg": 1.57, "Hf": 1.3, "Zn": -0.69}, "mean_basin_volumes_Å3": {"Mg": 6.4, "Hf": 15.7, "Zn": 18.5}}, "structure": {"cell": {"a": 7.464, "c": 3.08}, "sites": [["Mg", "1a", 0, 0, 0], ["Hf", "2c", "1/3", "2/3", 0], ["Zn", "6k", 0.3346, 0, 0.5]], "relaxed_in": "r²SCAN", "starting_structure": "a calculated one from the Alexandria database"}, "ground_state": {"method": "r²SCAN", "program": "our DFT code", "energy_above_hull_meV_per_atom": 37, "magnetic_order": "antiferromagnetic", "kind_of_order_is_decided_in_this_method": false}, "notes_on_the_results": {"notes": ["The remaining notes are on the crystal's structure and ground state.", "The magnetic order is undecided, since the lowest states are too close to rank with confidence. Only some starts reach its moments, and DFT often gives such a metal moments that the real one lacks, so this one's may not be real."]}, "run_times": {"this_property": ["Our DFT code, r²SCAN single point with Bader charges, 2 runs (9 atoms, 784 k-points, spin-polarised): 1.9 to 3.0 min each on 4 vCPUs (AMD EPYC)."]}}